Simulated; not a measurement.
{"formula": "Y2Ag3AuAl4", "space_group": "P-4m2", "property": "orbital make-up of the electronic states", "method": {"name": "r²SCAN, with Löwdin's projections of the states", "program": "our DFT code", "known_error": "In our tests on 61 crystals, our DFT code and VASP agreed within 0.05 eV on a centre and 1 point on a share nine times in ten, but another choice of orbitals often changes a share by 10 to 60% of itself, and typically moves a centre by 0.1 eV, or by 0.3 for an early metal's d and 0.7 for a metal's p."}, "notes": ["Our DFT code projects the states on free atoms' orbitals, made orthogonal by Löwdin's method, and our own script averages over energy, so counts and shares are approximate.", "A shell's centre is the mean energy of the middle 80% of its filled states, over all its element's atoms, and its marks are the means around their 10% and 90% points. Its count includes its share of the bonds, so a formally empty shell has one too.", "Energies are from the Fermi level, and states are counted down to −12 eV, or −17 for Y 4d and Al 3p. A shell may have gaps between its marks, so its centre is a mean and needn't be a level. Weight in a distant band can pull a mark far out, and the centre too.", "Densities of states are of both spins, and are converged to about 5%, except beside narrow peaks and in dips. Those at the Fermi level are averaged over about 0.1 eV, so beside a steep edge they take in its tail.", "The rest of the states lies in shells that aren't named, such as most elements' outer s, or in no orbital, as between the atoms. Most metals' empty p shells aren't projected on, so their neighbours' counts and shares take in part of that weight.", "The d shell of Y is wide enough to take in part of the neighbours' states, so its weight in the filled states and at the Fermi level can be too high.", "These states are calculated without spin–orbit coupling, which would split Au 5d."], "values": {"filled_shells": {"Y 4d": {"electrons_per_atom": 2.1, "centre_eV": -1.99, "lower_mark_eV": -6.2, "upper_mark_eV": -0.2}, "Ag 4d": {"electrons_per_atom": 9.7, "centre_eV": -5.8, "lower_mark_eV": -6.6, "upper_mark_eV": -4.6}, "Au 5d": {"electrons_per_atom": 9.6, "centre_eV": -5.37, "lower_mark_eV": -6.6, "upper_mark_eV": -4.0}, "Al 3p": {"electrons_per_atom": 2.5, "centre_eV": -2.91, "lower_mark_eV": -6.7, "upper_mark_eV": -0.5}}, "states_at_the_fermi_level_per_eV_per_atom": 0.46, "mean_states_per_eV_per_atom_in_ranges_from_the_fermi_level": {"−1.5 to 0 eV": 0.51, "−0.3 to 0 eV": 0.46, "0 to 0.3 eV": 0.42, "0 to 1.5 eV": 0.33}, "shares_at_the_fermi_level_percent": {"Y 4d": 42, "Al 3p": 38, "Ag 4d": 5, "Au 5d": 3, "the rest": 13}, "states_at_the_fermi_level_per_eV_per_atom_of_its_element": {"Y 4d": 0.95, "Ag 4d": 0.071, "Au 5d": 0.12, "Al 3p": 0.43}}, "structure": {"cell": {"a": 4.289, "c": 10.717}, "sites": [["Y", "2g", 0, 0.5, 0.2488], ["Ag", "1a", 0, 0, 0], ["Ag", "2g", 0, 0.5, 0.6363], ["Au", "1b", 0.5, 0.5, 0], ["Al", "1c", 0.5, 0.5, 0.5], ["Al", "1d", 0, 0, 0.5], ["Al", "2g", 0, 0.5, 0.8679]], "relaxed_in": "r²SCAN", "starting_structure": "a calculated one from the Alexandria database"}, "ground_state": {"method": "r²SCAN", "program": "our DFT code", "energy_above_hull_meV_per_atom": 66, "magnetic_order": "none"}, "notes_on_the_results": {"notes": ["Within 1.5 eV of the Fermi level the density of states, per eV and atom and averaged over about 0.1 eV, is highest (0.58) at −0.80 eV. It stays above half of that from −2.12 to +1.08 eV, which reaches beyond those 1.5 eV. Within 1.5 eV of the Fermi level it is lowest (0.23) at +1.35 eV."]}, "run_times": {"this_property": ["Our DFT code, r²SCAN single point with density of states (10 atoms, 256 k-points, 1,350-point k-mesh for the density of states): 23 s on 16 vCPUs (AMD EPYC)."]}}